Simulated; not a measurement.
{"what": "The least recoil energy that knocks F off a surface, as in sputtering and in the ion step of plasma atomic layer etching", "surface": "bare Al(111), then modified (added F: 18 in the cell, or 21.8 per nm²)", "kick": "It's given to the F atom, along the outward normal.", "series": "Other records change the material, its ending, the modifier, its coverage, the kicked atoms or the angle.", "method": "Born–Oppenheimer molecular dynamics in plane-wave PAW DFT, with r²SCAN in VASP, a cutoff of 400 eV and no dipole correction. It has a shifted 2×2 mesh, Gaussian smearing of 0.2 eV, whose free energy it follows, and the PAW files Al and F.", "search": "The kicked atoms are given one common velocity, and the rest start still, at 0 K. Velocity Verlet moves them on VASP's forces, with no thermostat and a time step that keeps each move under about 0.1 Å. As bonds stretch, the electrons are solved again from spin-polarised starts, and a lower state is taken. A trial near the threshold then goes back to about where that state became the lower. The energy that it still gains is added to the outward motion of the kicked atoms and their ligands. A trial ends once the leading atom has turned back, or has come clear, with whatever it carries, by 2.5 Å more than the covalent radii's sum and at least 4 Å, or by 0.8 Å less once it's over the whole slab and pulled by under 0.2 eV/Å. One that does neither in 1.6 ps or 700 steps, or that nears the slab's next image, counts as not leaving. One that is clear counts as leaving if it has energy to spare. That is its kinetic energy along the normal, less the binding that remains and the numerical drift of the total energy, of which a hot molecule, or one with atoms that weren't kicked, is charged only its rise's share. The binding comes from the slab and the fragment calculated apart, each neutral and as it stands. Kicks are tried until one that takes it off and one that doesn't lie within 6%. That assumes that a stronger kick never does less, which can fail where the atom runs into others or can take them with it. Where that seemed likely, a weaker kick was tried too.", "limits": "This is one site and one direction, and counts only the first flight. What leaves is taken to be neutral, and the electrons stay in their lowest state that was found. Their total spin is free to change, which a real flight may be too quick for, and would then cost more. There are no vibrations, which would spread the threshold, and no spin–orbit coupling, which would lower it for a heavy open-shell atom. It isn't the ion energy at which sputtering begins, since an ion passes on only part of its energy, and that has to be turned outwards.", "check_against_measurements": "Three thresholds in r²SCAN were checked against electron-beam damage. A threshold's largest part is the energy to free an atom, which was checked by 24 elements' cohesive energies, without zero-point or spin–orbit terms. In r²SCAN those are a mean of 0.36 eV (6%) off, and the differences between elements 0.51 eV (25%), of which 94% have the right sign. The three thresholds meet the marks that were set beforehand, but those differences miss theirs, of 20%, so a comparison between elemental solids is rough. Its bonds to other elements weren't checked.", "slab": "Al₆₀F₁₈, over 83 Å². The slab was cut from the bulk crystal, with 5 atomic layers. The lowest 2 are held at the bulk's places. The modified layer is the lowest, in r²SCAN+rVV10 in our DFT code, of those that learned potentials proposed after 19,866 trial structures. A plasma leaves a layer that is less ordered, and often thicker. Its lattice is r²SCAN+rVV10's, from our DFT code. Its free atoms were relaxed in r²SCAN in VASP, to a largest force of 0.04 eV/Å.", "threshold_in_r²SCAN": {"eV": 9.6, "between_eV": [9.272, 9.782], "found": "where the spare energy vanishes, by interpolation", "the_F_leaves_just_above_it_as": "F", "ratio_to_the_frozen_removal_energy": 1.21}, "doubts": ["Some of these results are doubtful; see the notes after them."], "the_kicked_atoms": {"about": "In r²SCAN, before the kick. Bonds are judged by distance, up to 1.25 times the covalent radii's sum, but none is counted between a compound's cations, and only one for an H on a non-metal. Bader's charges scatter by about 0.1 e between like atoms.", "kicked_mass_Da": 19.0, "depth_of_the_F_under_the_highest_atom_Å": 0.0, "bonds_to_the_rest_Å": {"F–Al": [1.81, 1.81]}, "Bader_charges_e": {"the_kicked_F": -0.86, "mean_of_the_atoms_that_hold_it": {"Al": 2.55}}}, "frozen_removal_energy": {"about": "The energy to take the kicked atoms far away with every atom frozen, theirs and the slab's, as single points on the r²SCAN structure. The slab and the free atoms are each neutral, and each the lowest that a few starting spins led to. The other methods start from r²SCAN's electronic states, and only rVV10 has long-range dispersion. Nothing relaxes, so it's more than a desorption energy.", "eV": {"r²SCAN": 7.94, "r²SCAN+rVV10": 8.0, "PBEsol": 8.05, "RPBE": 7.31}, "the_methods": "agree that it costs energy", "spread_eV": 0.74, "spread_%_of_r²SCAN's": 9.4, "moments_in_r²SCAN_μB": {"free F": 1, "the slab that is left": 0.88}, "note": "The slab that is left has 0.9 μB in PBEsol and 0.9 μB in RPBE."}, "trials_in_r²SCAN": [{"kick_eV": 9.272, "outcome": "F comes clear, but would fall back", "after_fs": 54, "steps_calculated": 36, "highest_rise_Å": 3.17, "kinetic_energy_along_the_normal_eV": 1.28, "binding_that_remains_eV": 1.56, "spare_eV": -0.34, "drift_of_the_total_energy_%_of_the_kick": 0.6}, {"kick_eV": 9.782, "outcome": "F leaves", "after_fs": 52, "steps_calculated": 37, "highest_rise_Å": 3.27, "kinetic_energy_along_the_normal_eV": 1.65, "binding_that_remains_eV": 1.5, "spare_eV": 0.18, "drift_of_the_total_energy_%_of_the_kick": -0.3}, {"kick_eV": 10.32, "outcome": "F leaves", "after_fs": 46, "steps_calculated": 36, "highest_rise_Å": 3.19, "kinetic_energy_along_the_normal_eV": 2.28, "binding_that_remains_eV": 1.7, "spare_eV": 0.62, "gained_by_changes_of_spin_state_eV": 0.01, "drift_of_the_total_energy_%_of_the_kick": -0.4}, {"kick_eV": 11.42, "outcome": "F leaves", "after_fs": 41, "steps_calculated": 36, "highest_rise_Å": 3.2, "kinetic_energy_along_the_normal_eV": 3.46, "binding_that_remains_eV": 1.71, "spare_eV": 1.76, "gained_by_changes_of_spin_state_eV": 0.04, "drift_of_the_total_energy_%_of_the_kick": -0.1}], "the_slowest_flight_that_left": {"about": "In r²SCAN, after the kick of 9.782 eV. The rise, the kinetic energy and the pull are along the normal, for the centre of mass of the kicked atoms with any ligands that hung on them, less any that have broken away. Their moment is that within the PAW spheres, which hold only part of it.", "columns": ["fs", "rise_Å", "kinetic_energy_eV", "the_cell's_potential_energy_eV", "pull_back_eV_per_Å", "moment_μB"], "rows": [[5.53, 0.54, 8.47, 1.3, 3.98, 0.0], [11.71, 1.07, 6.26, 3.37, 3.94, 0.0], [17.67, 1.51, 4.68, 4.76, 3.14, 0.0], [26.07, 2.04, 3.28, 5.93, 2.2, 0.0], [36.06, 2.57, 2.33, 6.63, 1.58, 0.0], [45.71, 3.01, 1.83, 6.87, 0.81, 0.0]], "hardest_pull_eV_per_Å": 4.25, "at_a_rise_of_Å": 0.8, "as_F_comes_clear": {"angle_from_the_normal_deg": 9, "kinetic_energy_of_its_sideways_motion_eV": 0.05, "kinetic_energy_of_the_slab_eV": 1.05, "largest_move_of_an_atom_of_the_slab_Å": 0.72}}, "least_energy_of_a_particle_that_could_give_the_kick": {"about": "By the kinematics of one elastic head-on collision, from the r²SCAN threshold. They hold only for one direct hit from behind the atom, as by an electron that has crossed a thin foil, and aren't thresholds for a plasma's ions.", "an_ion_eV": {"He": 16.7, "Ne": 9.61, "Ar": 11.0, "Kr": 15.9, "Xe": 21.7}, "an_electron_keV": 77.3}, "tests_of_the_method": {"The frozen removal energy in r²SCAN on a shifted 4×4 mesh": {"eV": 7.9, "difference_eV": -0.04, "difference_%": -0.5}}, "structure": {"about": "In Å, with atoms counted from 0.", "cell": [[9.77, 0.0, 0.0], [-4.885, 8.461, 0.0], [0.0, 0.0, 26.6]], "symbols": ["Al", "Al", "Al", "Al", "Al", "Al", "Al", "Al", "Al", "Al", "Al", "Al", "Al", "Al", "Al", "Al", "Al", "Al", "Al", "Al", "Al", "Al", "Al", "Al", "Al", "Al", "Al", "Al", "Al", "Al", "Al", "Al", "Al", "Al", "Al", "Al", "Al", "Al", "Al", "Al", "Al", "Al", "Al", "Al", "Al", "Al", "Al", "Al", "Al", "Al", "Al", "Al", "Al", "Al", "Al", "Al", "Al", "Al", "Al", "Al", "F", "F", "F", "F", "F", "F", "F", "F", "F", "F", "F", "F", "F", "F", "F", "F", "F", "F"], "positions": [[-1.628, 2.82, 2.0], [-1.628, 5.64, 2.0], [-4.071, 7.051, 2.0], [0.814, 1.41, 2.0], [0.814, 4.23, 2.0], [3.256, 0.0, 2.0], [3.256, 2.82, 2.0], [3.256, 5.64, 2.0], [0.814, 7.051, 2.0], [5.699, 1.41, 2.0], [5.699, 4.23, 2.0], [8.141, 0.0, 2.0], [-0.814, 1.41, 4.303], [-0.814, 4.23, 4.303], [-3.256, 5.64, 4.303], [1.628, 0.0, 4.303], [1.628, 2.82, 4.303], [-0.814, 7.051, 4.303], [4.071, 1.41, 4.303], [4.071, 4.23, 4.303], [1.628, 5.64, 4.303], [6.513, 0.0, 4.303], [6.513, 2.82, 4.303], [4.071, 7.051, 4.303], [-0.007, 0.0, 6.683], [-0.001, 2.808, 6.659], [2.43, 1.394, 6.631], [4.879, -0.011, 6.627], [4.877, 2.803, 6.668], [7.307, 1.406, 6.691], [-4.005, 7.076, 9.004], [0.888, 1.429, 9.091], [3.284, -0.003, 8.974], [0.777, 7.015, 8.981], [5.639, 1.358, 9.068], [8.055, -0.071, 9.004], [-9.91, 8.423, 13.613], [-0.862, 1.332, 11.119], [-7.476, 9.873, 13.323], [-4.856, 8.481, 13.406], [6.544, 2.837, 11.107], [-2.655, 9.768, 13.622], [-2.457, 4.241, 6.68], [-2.449, 7.038, 6.652], [-0.011, 5.622, 6.636], [2.44, 4.226, 6.645], [2.437, 7.024, 6.679], [4.862, 5.641, 6.701], [-6.455, 11.293, 8.987], [-1.574, 5.654, 9.088], [0.839, 4.227, 8.989], [-1.653, 11.254, 8.989], [3.201, 5.592, 9.123], [5.621, 4.194, 8.991], [-12.334, 12.597, 13.651], [-3.337, 5.586, 11.144], [-9.952, 14.077, 13.424], [-7.383, 12.756, 13.379], [4.178, 7.094, 11.171], [-4.925, 14.088, 13.649], [-5.684, 12.815, 12.631], [-6.393, 8.832, 14.326], [-4.385, 15.506, 14.627], [-8.961, 9.739, 14.405], [-6.936, 11.301, 14.321], [-10.825, 12.626, 12.666], [-3.4, 13.906, 12.691], [-4.557, 7.02, 14.444], [-11.384, 13.843, 14.539], [-11.859, 11.157, 14.654], [-8.414, 8.444, 12.599], [-12.956, 11.264, 12.629], [-5.592, 15.451, 12.651], [-1.171, 9.544, 12.587], [-8.895, 12.969, 14.355], [-11.359, 8.616, 14.647], [-6.512, 13.912, 14.493], [-13.823, 12.861, 14.654]], "held_atoms": [0, 1, 2, 3, 4, 5, 6, 7, 8, 9, 10, 11, 12, 13, 14, 15, 16, 17, 18, 19, 20, 21, 22, 23], "kicked_atoms": [77], "direction_of_the_kick": [0, 0, 1], "moves_of_over_0.2_Å_by_the_end_of_the_trial_at_9.782_eV": {"Al 54": [0.23, -0.1, 0.12], "Al 59": [-0.19, 0.13, 0.16], "F 60": [0.09, -0.03, 0.26], "F 66": [-0.14, -0.25, 0.66], "F 71": [-0.05, 0.06, 0.19], "F 77": [0.13, 0.26, 3.27]}}, "notes_on_the_results": {"doubts": ["At 9.272 eV much binding remained where the trajectory stopped, 1.56 eV (17% of the kick). That usually means that the fragment still shares charge with the slab, which r²SCAN exaggerates. Any further loss to the slab is neglected.", "At 9.782 eV much binding remained where the trajectory stopped, 1.50 eV (15% of the kick). That usually means that the fragment still shares charge with the slab, which r²SCAN exaggerates. Any further loss to the slab is neglected."]}, "run_times": ["r²SCAN relaxation in VASP (78 atoms): 654 s on 32 vCPUs (AMD EPYC).", "single point in VASP (r²SCAN), 8 runs (77 to 78 atoms): 227 to 1,056 s each on 32 vCPUs (AMD EPYC, Intel Xeon).", "single points of a free atom or molecule in VASP, in several spin states (r²SCAN) (1 atoms): 45 s on 16 vCPUs (AMD EPYC).", "a leg of a r²SCAN trajectory in VASP, 6 runs (78 atoms): 2,061 to 5,340 s each on 32 vCPUs (AMD EPYC, Intel Xeon).", "single points in VASP (r²SCAN, r²SCAN+rVV10, PBEsol, RPBE), 2 runs (77 to 78 atoms): 265 to 464 s each on 32 vCPUs (AMD EPYC, Intel Xeon).", "single points of a free atom or molecule in VASP, in several spin states (r²SCAN, r²SCAN+rVV10, PBEsol, RPBE) (1 atoms): 59 s on 16 vCPUs (AMD EPYC).", "r²SCAN single point in VASP, with Bader's charges by critic2 (78 atoms): 266 s on 32 vCPUs (AMD EPYC)."]}